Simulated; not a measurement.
{"property": "how strain changes a hop's barrier", "host": "wurtzite AlN", "formula": "AlN", "defect": "La on a site of Al paired with a vacancy of Al", "symbol": "La_Al–v_Al", "method": "Plane-wave PAW DFT, in a supercell of 160 sites with one k-point away from Γ, Gaussian smearing of 0.01 eV and no symmetry, at 0 K and without vibrations, dispersion or spin–orbit coupling. The starts are the lowest form and the highest saddle of the lowest path for long-range travel that a search with elastic bands had found in r²SCAN, without strain and with an older build. That path keeps the vacancy within 4.4 Å of the guest. r²SCAN relaxed the atoms to 0.005 eV/Å without strain, and to 0.01 at each strain of the series. The saddle, to twice those forces, came from a minimum-mode search that tested its curvature and order once but not its ends, and was mostly followed by relaxations across that mode and our own Newton steps along it. HSE06 and PBEsol each moved the atoms again, without strain. Each method has its own lattice and elastic constants, and its cutoff's middle is 570 eV in r²SCAN, 510 eV in HSE06 and 510 eV in PBEsol. Each relaxed cell was searched for lower electronic states. A strained one starts from the unstrained structure and magnetic order, so another form may come lower under strain. Dipoles come from the stress less the perfect supercell's, averaged over the defect's own symmetry. Charged formation energies have Kumagai and Oba's correction, with r²SCAN's static permittivity and its slope in the strain. Their dipoles take the band edge's own slope, in place of the program's estimated offset. A barrier is a plain difference of energies.", "known_error": "This kind missed its check against measurements. The main methods missed five measured migration volumes, all small, by 93% of their mean size on average. Only one was in a host with a gap, germanium, where r²SCAN has the right sign but over twice the size. No saddle's anisotropy was checked. A migration volume can depend on the supercell's size, mostly in oxides and Ge. In r²SCAN a larger supercell changed 13 of 77 migration volumes by over 10% and 0.5 Å³, with a median of 19% among those. Ten of them were among the 32 in oxides, and two among the five in Ge.", "definitions": "Strain and stress are positive in tension. The conventional cell's a lies along x and its b in the plane of x and y, and tensors are listed as xx, yy, zz, yz, xz and xy. The elastic dipole is minus the formation energy's slope in the strain, with the atoms' chemical potentials fixed. The relaxation volume is that energy's slope in the pressure, where 1 Å³ is 6.24 meV/GPa. It's the crystal's change of volume at a fixed number of sites. An atom's listed neighbours are only its nearest, and may leave out bonds that are over about a tenth longer. So these volumes and the series leave out the new site that a vacancy's atom may take elsewhere, which its formation volume and enthalpy would include. A charged defect's values depend on where its electrons go, and have the Fermi level tied to the valence band's top unless they name the conduction band. Where a strain splits either edge, dipoles and slopes take its mean. The barrier is the saddle's energy over the lowest form's, which needn't lie beside it, and leaves out the defect's formation. The migration dipole is the saddle's less the mean over the lowest form's orientations, and a positive migration volume means that pressure raises the barrier. Under biaxial strain the crystal is a film on the named plane with a free face, and under uniaxial stress a bar along the named direction with free sides, both by linear elasticity. Slopes are for the printed orientation under each equivalent plane or direction. The series takes at each sign the one that lowers the energy most, as if the defect could turn, and does so for the form and the saddle separately, so it gives the easiest copy of this hop, which needn't be enough for long-range travel. The barrier's slopes hold only while a strain splits the lowest form's orientations by less than kT.", "notes": ["This charge needn't be the stable one at a given Fermi level.", "The series changes the barrier by more than the margin at which the search met another path's top. No such rival was strained, so at the larger strains this needn't be the barrier to travel.", "Without strain, one such path runs only within one plane, or any equivalent one, and the search found none as low that spreads further."], "host_crystal": {"space_group": "P6_3mc", "a_b_c_Å": {"r²SCAN": [3.107, 3.107, 4.979], "HSE06": [3.105, 3.105, 4.968], "PBEsol": [3.113, 3.113, 4.982]}, "volume_per_atom_Å3": {"r²SCAN": 10.41, "HSE06": 10.37, "PBEsol": 10.45}, "bulk_modulus_GPa": {"r²SCAN": 210, "HSE06": 212, "PBEsol": 200}, "elastic_constants_in_r²SCAN_GPa": {"C11": 407, "C12": 137, "C13": 105, "C33": 383, "C44": 123, "C66": 135}, "band_gap_eV": {"r²SCAN": 4.91, "HSE06": 5.62, "PBEsol": 4.11}, "gap_under_pressure_meV_per_GPa": {"r²SCAN": 42.1, "HSE06": 43.7, "PBEsol": 41.2}}, "lowest_form": {"charge": -3, "net_spin_μB": 0, "structure_in_r²SCAN": {"point_group_within_0.1_Å": "m", "in_words": "One La has 4 N at 2.24 to 2.43 Å, 4 Al at 3.00 to 3.04 Å and 2 Al at 3.20 to 3.23 Å, and lies 0.64 Å from a site of Al, which in the perfect crystal has 4 neighbours at a mean 1.89 Å. A site of Al, which in the perfect crystal has 4 neighbours at a mean 1.89 Å, is empty, with 3 N at 2.03 to 2.07 Å and 1 N at 2.44 Å from its middle. The host's other largest moves are N by 0.82 Å, N by 0.54 Å, N by 0.48 Å and Al by 0.37 Å.", "nearest_atoms_Å": ["La -0.62 0.37 -0.98", "N -1.13 0.65 1.18", "N 2.27 0.61 0.28", "N 0.60 -2.31 0.28", "N 1.01 -0.60 -2.26", "N -2.60 -0.46 -2.12", "N -0.93 2.49 -2.13", "N 0.61 -0.37 3.42", "Al 2.33 0.49 -1.53", "Al 0.73 -2.29 -1.53", "Al -0.99 2.45 1.19", "Al -2.62 -0.39 1.19", "Al 0.62 3.27 -1.51", "Al -2.51 -2.19 -1.51", "Al 0.58 -0.35 5.59"]}, "Bader_charges_and_volumes_in_r²SCAN": "La +1.86 e and 18.3 Å³; the perfect host's Al +2.50 e and 3.7 Å³; the perfect host's N -2.50 e and 17.1 Å³", "elastic_dipole_eV": {"r²SCAN": [40.9, 40.2, 1.9, 5.0, -8.6, -0.6], "HSE06": [41.4, 40.7, 2.4, 5.0, -8.6, -0.5], "PBEsol": [37.7, 37.1, -0.7, 4.6, -7.9, -0.5]}, "relaxation_volume_Å3": {"r²SCAN": 19.9, "HSE06": 20.0, "PBEsol": 18.4}, "relaxation_volume_with_the_Fermi_level_at_the_conduction_band_Å3": {"r²SCAN": -0.4, "HSE06": -1.0, "PBEsol": -1.4}}, "saddle": {"charge": -3, "net_spin_μB": 0, "structure_in_r²SCAN": {"point_group_within_0.1_Å": "1", "in_words": "One La has 1 N at 2.13 Å, 3 N at 2.29 to 2.50 Å and 3 Al at 2.97 to 3.07 Å, and lies 0.54 Å from a site of Al, which in the perfect crystal has 4 neighbours at a mean 1.89 Å. One Al lies between the sites, with 2 N at 1.75 to 1.82 Å and 1 Al at 2.52 Å. A site of Al, which in the perfect crystal has 4 neighbours at a mean 1.89 Å, is empty, with 3 N at 1.95 to 1.98 Å and 1 N at 2.16 Å from its middle. A site of Al, which in the perfect crystal has 4 neighbours at a mean 1.89 Å, is empty, with 4 N at 1.88 to 2.15 Å from its middle. The host's other largest moves are N by 0.52 Å, N by 0.52 Å and N by 0.41 Å.", "nearest_atoms_Å": ["Al -0.27 -0.85 -0.67", "La 0.50 2.04 1.13", "N 0.83 -1.06 0.67", "N -1.06 -0.14 -2.15", "N 0.58 -2.85 -1.99", "N -1.29 1.53 0.11", "N -2.40 -1.16 0.23", "N 2.31 -0.12 -2.13", "N -0.87 -0.07 3.18", "N 2.55 1.46 0.29", "N 0.67 2.55 3.44", "N 0.65 4.43 0.41", "Al -2.61 -1.07 -1.59", "Al 2.40 -0.24 0.99", "Al -0.94 1.64 3.72", "Al -2.53 2.50 0.96"]}, "Bader_charges_and_volumes_in_r²SCAN": "La +1.79 e and 18.1 Å³; Al +2.44 e and 4.7 Å³", "elastic_dipole_eV": {"r²SCAN": [43.3, 33.5, 11.5, 1.5, 10.4, -1.0], "HSE06": [43.3, 33.7, 11.8, 1.4, 10.5, -0.9], "PBEsol": [39.2, 30.2, 7.5, 1.4, 10.0, -0.7]}, "relaxation_volume_Å3": {"r²SCAN": 21.6, "HSE06": 21.5, "PBEsol": 19.5}, "relaxation_volume_with_the_Fermi_level_at_the_conduction_band_Å3": {"r²SCAN": 1.4, "HSE06": 0.5, "PBEsol": -0.3}}, "hop": {"largest_moves_between_its_ends": "Al by (-1.5, 0.7, 1.5) Å and La by (0.4, 0.9, -0.1) Å", "barrier_eV": {"r²SCAN": 3.34, "HSE06": 3.34, "PBEsol": 3.08}, "migration_dipole_eV": {"r²SCAN": [2.7, -7.1, 9.6, 1.5, 10.4, -1.0], "HSE06": [2.2, -7.4, 9.4, 1.4, 10.5, -0.9], "PBEsol": [1.7, -7.2, 8.1, 1.4, 10.0, -0.7]}, "migration_volume_Å3": {"r²SCAN": 1.7, "HSE06": 1.5, "PBEsol": 1.1}, "slopes_of_the_barrier": {"meV_per_%_of_biaxial_strain": {"(0 0 1)": {"r²SCAN": 97, "HSE06": 106, "PBEsol": 104}}, "meV_per_%_of_strain_under_uniaxial_stress": {"[1 0 0]": {"r²SCAN": -28, "HSE06": -24, "PBEsol": -22}, "[1 1 0]": {"r²SCAN": 77, "HSE06": 79, "PBEsol": 74}, "[0 1 0]": {"r²SCAN": 55, "HSE06": 58, "PBEsol": 57}}}, "classical_rates_with_an_assumed_prefactor_of_1e13_per_s": {"at_400_°C": {"log10_of_hops_per_s": {"r²SCAN": -12.0, "HSE06": -12.0, "PBEsol": -10.1}, "factor_at_1_GPa_of_pressure": {"r²SCAN": 0.83, "HSE06": 0.86, "PBEsol": 0.89}, "range_of_the_methods_in_decades": 2.0}, "at_1000_°C": {"log10_of_hops_per_s": {"r²SCAN": -0.2, "HSE06": -0.2, "PBEsol": 0.8}, "factor_at_1_GPa_of_pressure": {"r²SCAN": 0.91, "HSE06": 0.92, "PBEsol": 0.94}, "range_of_the_methods_in_decades": 1.0}}}, "agreement_of_the_methods": "Each of the defect's volumes and slopes has 3 methods. Of the 9 that aren't close to zero, they differ on the sign of 1 (the volume of the saddle at the conduction band), and their range is a median 10% of the largest size.", "series_in_r²SCAN": {"hydrostatic_pressure": {"volume_change_%": [-1.5, 0.0, 1.5], "pressure_GPa": [3.24, 0.0, -3.05], "lowest_form": {"mean_distance_from_La_to_its_4_nearest_N_Å": [2.339, 2.346, 2.353], "mean_distance_from_an_empty_site_of_Al_to_its_neighbours_Å": [2.122, 2.144, 2.167]}, "saddle": {"mean_distance_from_La_to_its_3_nearest_N_Å": [2.255, 2.261, 2.268], "mean_distance_from_an_empty_site_of_Al_to_its_neighbours_less_any_that_has_left_its_site_Å": [1.999, 2.02, 2.042]}, "barrier_eV": [3.367, 3.338, 3.3]}, "biaxial_strain_on_(0 0 1)": {"strain_%": [-2.0, -1.0, 0.0, 1.0, 2.0], "stress_GPa": [-10.58, -5.08, 0.0, 4.68, 8.97], "volume_change_per_unit_strain": 1.45, "lowest_form": {"mean_distance_from_La_to_its_4_nearest_N_Å": [2.345, 2.346, 2.346, 2.347, 2.35], "mean_distance_from_an_empty_site_of_Al_to_its_neighbours_Å": [2.098, 2.12, 2.144, 2.17, 2.197]}, "saddle": {"mean_distance_from_La_to_its_3_nearest_N_Å": [2.252, 2.256, 2.261, 2.269, 2.278], "mean_distance_from_an_empty_site_of_Al_to_its_neighbours_less_any_that_has_left_its_site_Å": [1.981, 1.999, 2.02, 2.044, 2.072]}, "barrier_eV": [3.096, 3.228, 3.338, 3.419, 3.463]}, "uniaxial_stress_along_[1 0 0]_unless_another_is_named": {"strain_%": [-1.0, 0.0, 1.0], "stress_GPa": [-3.56, 0.0, 3.39], "volume_change_per_unit_strain": 0.52, "lowest_form": {"direction": ["[1 1 0]", null, "[1 0 0]"], "mean_distance_from_La_to_its_4_nearest_N_Å": [2.347, 2.346, 2.347], "mean_distance_from_an_empty_site_of_Al_to_its_neighbours_Å": [2.135, 2.144, 2.153]}, "saddle": {"direction": ["[1 1 0]", null, "[1 0 0]"], "mean_distance_from_La_to_its_3_nearest_N_Å": [2.261, 2.261, 2.266], "mean_distance_from_an_empty_site_of_Al_to_its_neighbours_less_any_that_has_left_its_site_Å": [2.014, 2.02, 2.029]}, "barrier_eV": [3.262, 3.338, 3.31]}}, "run_times": ["r²SCAN relaxation and search for lower states of the perfect supercell, in the DFT code (160 atoms): 79 s on 8 vCPUs (AMD EPYC).", "r²SCAN relaxation and search for lower states, in the DFT code (159 atoms): 143 s on 8 vCPUs (AMD EPYC).", "r²SCAN relaxations and searches for lower states under strain of the perfect supercell, in the DFT code, 4 runs (160 atoms): 119 to 241 s each on 8 vCPUs (AMD EPYC).", "r²SCAN relaxations and searches for lower states under strain, in the DFT code (159 atoms): 871 s on 8 vCPUs (AMD EPYC).", "r²SCAN saddle search and search for lower states, in the DFT code (159 atoms): 474 s on 8 vCPUs (AMD EPYC).", "r²SCAN saddle searches and searches for lower states under strain, in the DFT code (159 atoms): 1,103 s on 8 vCPUs (AMD EPYC).", "HSE06 relaxation and search for lower states of the perfect supercell, in the DFT code (160 atoms): 27 s on one H200.", "HSE06 relaxation and search for lower states, in the DFT code (159 atoms): 20 s on one H200.", "HSE06 saddle search and search for lower states, in the DFT code (159 atoms): 29 s on one H100.", "PBEsol relaxation and search for lower states of the perfect supercell, in the DFT code (160 atoms): 36 s on 8 vCPUs (AMD EPYC).", "PBEsol relaxation and search for lower states, in the DFT code (159 atoms): 78 s on 8 vCPUs (AMD EPYC).", "PBEsol saddle search and search for lower states, in the DFT code (159 atoms): 81 s on 8 vCPUs (AMD EPYC)."]}